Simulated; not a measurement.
{"formula": "Pt3TeS8", "space_group": "R-3m", "property": "spin–orbit splittings at the band edges", "method": {"name": "r²SCAN with spin–orbit coupling", "program": "dft", "known_error": "In our tests on 11 semiconductors with no atom heavier than tellurium, r²SCAN's split-off energies were typically 5% under the measured ones (in Carrier and Wei, arXiv:cond-mat/0403409), while its gaps are usually too narrow, and its spin splittings have had only one test against measurement (Sakano et al., arXiv:1205.3005)."}, "notes": ["The bands, and so the gap, were made self-consistent with spin–orbit coupling, with no atom moved.", "The crystal has an inversion, which with time reversal keeps every level twofold, so no band's spins are split.", "Coordinates of k are in the reciprocal axes of the conventional cell.", "The remaining notes are on the crystal's structure and ground state.", "Without spin–orbit coupling, a narrow gap in r²SCAN+rVV10 of a compound of Sb, Te, Hg or Tl can be too wide as well as too narrow."], "values": {"r²SCAN_gap_without_the_coupling_eV": 0.27, "r²SCAN_gap_with_the_coupling_eV": 0.32, "valence_top_at": "near k = (0.21, 0.21, 1.5)", "conduction_bottom_at": "zone-boundary point k = (0, 0.5, 1)", "valence_spin_splitting_meV": 0, "valence_spin_splitting_coefficient_α_eV_Å": 0, "conduction_spin_splitting_meV": 0, "conduction_spin_splitting_coefficient_α_eV_Å": 0}, "structure": {"cell": {"a": 7.125, "c": 17.162}, "sites": [["Pt", "9d", 0.5, 0, 0.5], ["Te", "3b", 0, 0, 0.5], ["S", "6c", 0, 0, 0.2389], ["S", "18h", 0.1519, 0.8481, 0.0866]], "relaxed_in": "r²SCAN+rVV10", "starting_structure": "a calculated one from the Alexandria database"}, "ground_state": {"method": "r²SCAN+rVV10", "program": "dft", "energy_above_hull_meV_per_atom": 78, "magnetic_order": "none"}, "notes_on_the_results": {"notes": ["Without the coupling, the conduction edge at the zone-boundary point k = (0, 0.5, 1) has three levels within 116 meV. With it, the second pair of levels there lies 74 meV higher than the first, and the third 93 meV higher. The closest fit to one threefold level has a split-off energy of under 1 meV. That doesn't count as a value, since the fit misses one of the levels by 15 meV.", "Without the coupling, the valence edge isn't a threefold level that lies clear of the other bands, so it gets no split-off energy.", "The remaining notes are on the crystal's structure and ground state.", "The crystal's relaxation began in space group C2/m with 12 atoms in the primitive cell, and ended within 0.03 Å of the higher symmetry of space group R-3m."]}, "run_times": {"this_property": ["r²SCAN single point, 2 runs (12 atoms): 8 s (48 k-points) and 26 s (162 k-points) on 4 vCPUs (AMD EPYC).", "r²SCAN single point with band energies, 2 runs (12 atoms, 96 k-points): 8 s (bands at 58 k-points) and 11 s (bands at 152 k-points) on 16 vCPUs (AMD EPYC).", "r²SCAN+SOC single point with band energies (12 atoms, 4×4×4 k-mesh, with a search for the band edges over many further k-points): 18 s on 16 vCPUs (AMD EPYC).", "Together these used 12 vCPU-minutes."]}}